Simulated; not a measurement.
{"formula": "WCr3", "space_group": "Fm-3m", "property": "magnetic moments under pressure", "method": {"name": "r²SCAN, from cells of slightly less and more volume with the shape and atoms relaxed, at 0 K", "program": "dft", "known_error": "In our tests of r²SCAN on three strongly magnetic metals, the net moment's fall with pressure was within 12% of the measured one in two of them, but three times too small in YFe₂, and in 29 crystals whose d ln m/d ln V was 1 or more, another meta-GGA found no magnetic order in half, and typically differed by a factor of two in the rest."}, "notes": ["r²SCAN can give V, Cr or Mn moments that are too large, or that the real metal lacks, and may then make it far too soft. In one test, on ten metals in which a third or more of the atoms were of those elements and had at least 1 μB, three bulk moduli were 24 to 43% below the measured ones, and the rest within 18%.", "The values leave out spin–orbit coupling.", "The remaining notes are on the crystal's structure and ground state.", "r²SCAN puts the magnetic metals Cr, Fe and Co too low in energy beside many of their compounds, so one that has been made can seem unstable, most of all where that element is among its competing phases.", "The magnetic orders were compared without spin–orbit coupling, which is strong on W, and can change which is lowest.", "r²SCAN can give a metal moments that are too large, or that the real one lacks, and can choose the wrong order.", "r²SCAN's large moments on Cr made several metals' volumes over 5% too large in our tests."], "values": {"log_moment_slope_with_log_volume": 2.39, "hydrostatic_bulk_modulus_GPa": 171}, "structure": {"cell": {"a": 5.981}, "sites": [["W", "4a", 0, 0, 0], ["Cr", "4b", 0.5, 0.5, 0.5], ["Cr", "8c", 0.25, 0.25, 0.25]], "relaxed_in": "r²SCAN", "starting_structure": "a calculated one from the Alexandria database"}, "ground_state": {"method": "r²SCAN", "program": "dft", "energy_above_hull_meV_per_atom": 126, "magnetic_order": "ferrimagnetic"}, "notes_on_the_results": {"notes": ["With 2% less and more volume (steps of 0.02 in ln V), and the shape and atoms relaxed, in the same magnetic order, the pressure changes by +3.61 and −3.25 GPa, which is a bulk modulus of 171 GPa.", "The integral of the spin density's size, which is 1.86 μB per atom, changes by −4.80% when squeezed and by +4.76% when stretched, so d ln m/d ln V is 2.39. The net moment changes by +0.005 and −0.007 μB per formula unit."]}, "run_times": {"this_property": ["r²SCAN relaxation in a fixed cell, 3 runs (4 atoms, 16×16×16 k-mesh, spin-polarised, 1 step): 5 to 8 s each on 16 vCPUs (Intel Xeon), summing to 21 s."]}}